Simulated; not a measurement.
{"property": "formation energy and charge levels of a defect in a 2D semiconductor or insulator", "host": "monolayer HfS₂ (1T)", "formula": "HfS2", "defect": "Fe on a site of Hf beside O on a site of S", "symbol": "Fe_Hf–O_S", "series": ["Atoms on a site of Hf, beside O on a site of S, in monolayer HfS₂, with what is put in changing", "Monolayers with Fe on the site of a cation beside O on the site of an anion, with the host changing"], "method": "Plane-wave PAW DFT in our DFT code, on a free-standing monolayer that repeats only in its plane, with no symmetry and no vibrations. r²SCAN+rVV10 made 91 rough relaxations in a cell of 36 sites at one k-point, from different sites, remade bonds, random moves and net spins, and from the lowest neutral shapes among 120 relaxations in a learned potential. The search had no starts from the learned potential PET-MAD. In 3,051 other cases its starts gave a neutral form over 0.1 eV (4% of a typical gap) below the other first starts' in 1.0%, and such a form of another defect in 2.4%. That test covered only neutral states. r²SCAN+rVV10 relaxed the lowest few at each charge in the main cell of 108 sites at Γ, and HSE06, which has no dispersion here, relaxed the lowest few of those, and each charge's shape at the next. r²SCAN+rVV10 also tried HSE06's lowest. rev-vdW-DF2 relaxed only r²SCAN+rVV10's lowest, or failing that HSE06's. Each of these three functionals has its own lattice, which is held. Forces were brought under 0.025 eV/Å. The charges from −2 to +2 were tried. The screened hybrid is a single point on HSE06's structure. It is r²SCAN with a share of exact exchange that follows the sheet's calculated screening, from 10% at short range to 100% at long range. Spin–orbit coupling is only in the values that name it, which are single points with any moment along the normal. Each listed charge's lowest state in the main cell was tested by our DFT code's search for lower electronic states. A charged cell is corrected to a lone defect by our own form of the dielectric-slab correction (after Komsa and others, Phys. Rev. X 4, 031044), with r²SCAN+rVV10's static polarisabilities and the far atoms' potentials.", "lab_check_and_known_error": "This kind missed its lab check for levels, sites and ionisation energies, and passed it for the type of doping. The levels were measured by tunnelling in Mo and W dichalcogenides on substrates, while these sheets are free, and are themselves uncertain by 0.1 to 0.35 eV. With spin–orbit shifts added, HSE06's one-electron levels missed 21 measured depths by 0.30 eV on average (14% of the gap, against a mark of 10%), mostly by being shallower, and ordered 87% of clearly different pairs rightly. Its charge transition levels missed 12 by 0.29 eV (15%), the screened hybrid's by 0.27 (14%), and both ordered only 55% rightly. HSE06 had the measured type of doping in 24 of 26 cases, and the site, shape or spin in 10 of 14, some of them measured on thicker crystals, and two hosts' ionisation energies missed by 3% on average. Before doubtful measurements were set aside those were 25 of 29, 10 of 15 and, for three hosts, 6%. No formation energy was checked against a measurement. In r²SCAN+rVV10, and mostly in Mo and W dichalcogenides, a cell about twice as large moved formation energies and levels by 0.02 eV on average (under 1% of the mean energy or gap), though a shallow carrier's can move by 0.2. In that functional VASP repeated 49 formation energies to 0.02 eV on average (0.7% of their mean size), and 99 levels to under 0.01 eV (0.3% of the gap). In 59 cases from across this kind, a search with three times the starts found an HSE06 state that was over 0.1 eV lower (4% of a typical gap) at 10 of 195 charges, by up to 0.85 eV, though at none in a Mo or W dichalcogenide.", "definitions": "A defect counts as named while its guests stay near their sites and no other atom leaves its own by most of a bond. Other defects of the same atoms, such as swaps, weren't searched in full. Charge transition levels are thermodynamic, between the lowest shapes and spins found at each charge, and include the weakly screened energy of charging a sheet in vacuum. Of the band gaps, only the screened hybrid's and G₀W₀'s have that energy too, so a level just beyond another method's edge (a negative depth) can be inside a free sheet's gap. The screened hybrid's depths can be a few tenths of an eV too large, as its gap is mostly wider than G₀W₀'s and lacks spin–orbit coupling. A substrate or a dielectric would narrow the gap, and make donors and acceptors shallower. A carrier spreads over the cell if its mean weight on the outer half of the atoms is over 60% of that on all. A charge that is only such a carrier isn't counted, and a method that doesn't hold a charge has no value for its levels. A defect that is positive at mid-gap acts as a donor, and one that is negative as an acceptor, while a neutral one may still be a deep trap. There two charges are given where a level lies within 0.1 eV, and a neutral defect's spread carrier counts as given up. The screening length is 2π times the in-plane polarisability. One-electron levels are Kohn–Sham eigenvalues above that method's valence band, aligned by the far atoms with no charge correction. They're among the ten bands on either side of the last filled one, less those that spread over the cell. Without spin or spin–orbit coupling each holds two electrons. HSE06's solid reservoirs have r²SCAN+rVV10's cells, which are scaled to its own minimum unless they hold layers, chains or molecules. In a limit that is rich in one of the host's elements, the monolayer sets the other's, and no further compound is considered. A method in which the monolayer is unstable against its elements has no such limits. Heights count from the bent sheet, and nearest atoms are in Å from the defect's middle, with z along the normal. Moments are Hirshfeld's. A small v is a vacancy.", "notes": ["The functionals differ over magnetic metals, and HSE06 suits them least, so formation energies from metallic Fe are less sure, though the levels don't rest on that. In HSE06, r²SCAN+rVV10 and rev-vdW-DF2 that metal has 2.9, 2.6 and 2.1 μB, and a cohesion of 3.3, 4.9 and 5.0 eV an atom.", "In the screened hybrid the charge +2 isn't listed as stable, since it's the lowest only at Fermi levels where the perfect sheet itself traps carriers, or within 0.05 eV of those."], "host_values": {"lattice_constants_Å": {"HSE06": [3.649], "r²SCAN+rVV10": [3.633], "rev-vdW-DF2": [3.629]}, "bonds_in_HSE06_Å": {"Hf–S": [2.55]}, "band_gap_eV": {"HSE06": 2.18, "screened hybrid": 3.05, "r²SCAN+rVV10": 1.63, "rev-vdW-DF2": 1.22, "r²SCAN+rVV10 with spin–orbit coupling": 1.56, "G₀W₀ from r²SCAN, on HSE06's structure": 3.04}, "valence_band_from_the_vacuum_eV": {"HSE06": -7.06, "screened hybrid": -7.5, "r²SCAN+rVV10": -6.71, "rev-vdW-DF2": -6.52, "r²SCAN+rVV10 with spin–orbit coupling": -6.64}, "static_screening_length_in_r²SCAN+rVV10_Å": 101.8, "carriers_trapped_by_the_perfect_sheet": {"about": "In the same cells and methods, the sheet with no defect was searched for a pair of holes or of electrons that traps itself, from joined atoms and broken bonds, and in HSE06 for a single carrier, from a few distortions. A positive depth means that they are lower trapped than in the band, and a negative one that the state is metastable. No barrier to trapping was calculated, and none of this was checked against a measurement.", "states": [{"carriers": "two holes", "structure_in_HSE06": "Of the host's atoms, these have drawn together: S–S from 3.65 to 2.09 Å. Of the host's atoms, these have drawn apart: Hf–S from 2.55 to 3.66 Å (×2). The sheet bends by 0.2 Å across the cell.", "transition": "(+2/0)", "above_the_valence_band_eV": {"HSE06": -0.27, "screened hybrid": 0.06, "r²SCAN+rVV10": -0.7}}]}, "formation_energy_eV_per_formula_unit": {"HSE06": -5.32, "r²SCAN+rVV10": -5.21, "rev-vdW-DF2": -4.72}}, "formation_energy_when_neutral_eV": {"from bcc Fe, O₂ gas, hcp Hf and α-S": {"HSE06": 2.8, "r²SCAN+rVV10": 2.71, "rev-vdW-DF2": 2.43}, "on the two limits": "They are lower bounds, since a guest's own compounds with the host's elements may form first, which can raise them by several eV.", "Hf-rich, with Fe from bcc Fe and O from O₂ gas": {"HSE06": 0.14, "r²SCAN+rVV10": 0.1, "rev-vdW-DF2": 0.07}, "S-rich, with Fe from bcc Fe and O from O₂ gas": {"HSE06": -2.52, "r²SCAN+rVV10": -2.5, "rev-vdW-DF2": -2.29}}, "energy_to_part_it_into_its_two_neutral_defects_eV": {"HSE06": 0.04, "r²SCAN+rVV10": 0.04, "rev-vdW-DF2": -0.15}, "charge_with_the_Fermi_level_at_mid_gap": {"HSE06": "-1", "screened hybrid": "-1", "r²SCAN+rVV10": "-1", "rev-vdW-DF2": "0"}, "charges_stable_within_the_gap": {"HSE06": [1, 0, -1, -2], "screened hybrid": [1, 0, -1, -2]}, "charge_transition_levels": [{"transition": "(+2/+1)", "caution": "Some of these results are doubtful; see the notes after them.", "from_the_vacuum_eV": {"HSE06": -7.56, "screened hybrid": -7.49, "r²SCAN+rVV10": -7.15, "rev-vdW-DF2": -6.8, "r²SCAN+rVV10 with spin–orbit coupling": -7.14}, "above_the_valence_band_eV": {"HSE06": -0.5, "screened hybrid": 0.01, "r²SCAN+rVV10": -0.44, "rev-vdW-DF2": -0.28, "r²SCAN+rVV10 with spin–orbit coupling": -0.5}, "below_the_conduction_band_eV": {"HSE06": 2.69, "screened hybrid": 3.05, "r²SCAN+rVV10": 2.06, "rev-vdW-DF2": 1.5, "r²SCAN+rVV10 with spin–orbit coupling": 2.06}, "notes_on_the_results": {"caution": ["In HSE06 and the screened hybrid the perfect sheet's own level for trapped holes is deeper than this one or within 0.2 eV of it, so in this step the defect holds them little better, if at all. At the charge +1 the carrier is lower when spread over the cell in r²SCAN+rVV10, where a higher state that holds it is counted."]}}, {"transition": "(+1/0)", "caution": "Some of these results are doubtful; see the notes after them.", "from_the_vacuum_eV": {"HSE06": -6.63, "screened hybrid": -6.83, "r²SCAN+rVV10": -7.04, "rev-vdW-DF2": -7.14, "r²SCAN+rVV10 with spin–orbit coupling": -7.04}, "above_the_valence_band_eV": {"HSE06": 0.43, "screened hybrid": 0.66, "r²SCAN+rVV10": -0.33, "rev-vdW-DF2": -0.62, "r²SCAN+rVV10 with spin–orbit coupling": -0.4}, "below_the_conduction_band_eV": {"HSE06": 1.76, "screened hybrid": 2.39, "r²SCAN+rVV10": 1.96, "rev-vdW-DF2": 1.84, "r²SCAN+rVV10 with spin–orbit coupling": 1.96}, "notes_on_the_results": {"caution": ["At the charge +1 the carrier is lower when spread over the cell in r²SCAN+rVV10, where a higher state that holds it is counted."]}}, {"transition": "(0/-1)", "from_the_vacuum_eV": {"HSE06": -6.44, "screened hybrid": -6.38, "r²SCAN+rVV10": -6.06, "rev-vdW-DF2": -5.72, "r²SCAN+rVV10 with spin–orbit coupling": -6.06}, "above_the_valence_band_eV": {"HSE06": 0.62, "screened hybrid": 1.11, "r²SCAN+rVV10": 0.65, "rev-vdW-DF2": 0.79, "r²SCAN+rVV10 with spin–orbit coupling": 0.58}, "below_the_conduction_band_eV": {"HSE06": 1.56, "screened hybrid": 1.94, "r²SCAN+rVV10": 0.98, "rev-vdW-DF2": 0.43, "r²SCAN+rVV10 with spin–orbit coupling": 0.98}}, {"transition": "(-1/-2)", "from_the_vacuum_eV": {"HSE06": -5.32, "screened hybrid": -5.18, "r²SCAN+rVV10": -5.02, "rev-vdW-DF2": -5.12, "r²SCAN+rVV10 with spin–orbit coupling": -5.02}, "above_the_valence_band_eV": {"HSE06": 1.74, "screened hybrid": 2.32, "r²SCAN+rVV10": 1.69, "rev-vdW-DF2": 1.4, "r²SCAN+rVV10 with spin–orbit coupling": 1.62}, "below_the_conduction_band_eV": {"HSE06": 0.44, "screened hybrid": 0.74, "r²SCAN+rVV10": -0.06, "rev-vdW-DF2": -0.18, "r²SCAN+rVV10 with spin–orbit coupling": -0.06}}], "agreement_of_the_methods": "HSE06, r²SCAN+rVV10 and rev-vdW-DF2 agree on the sign of the formation energy from the elements, and span 0.37 eV, or 13% of the largest. HSE06, screened hybrid, r²SCAN+rVV10 and rev-vdW-DF2 disagree on its charge at mid-gap. From the vacuum, the 4 functionals' (+2/+1) levels span 0.76 eV, or 35% of HSE06's gap. From the vacuum, the 4 functionals' (+1/0) levels span 0.51 eV, or 23% of HSE06's gap. From the vacuum, the 4 functionals' (0/-1) levels span 0.72 eV, or 33% of HSE06's gap. From the vacuum, the 4 functionals' (-1/-2) levels span 0.30 eV, or 14% of HSE06's gap.", "states": [{"charge": 2, "method": "HSE06", "net_spin_μB": 4, "structure": "One Fe lies 0.46 Å along the normal and 0.59 Å sideways from a site of Hf, with 5 S at 2.21 (×2), 2.26 and 2.34 (×2) Å and 3 Hf at 3.25, 3.37 and 3.64 Å. One O lies 0.33 Å inwards and 0.47 Å sideways from a site of S, with 2 Hf at 1.94 Å. The two sites are 2.54 Å apart. Of the host's atoms, these have drawn together: Hf–Hf from 3.65 to 3.30 Å and S–S from 3.56 to 2.12 Å. Of the host's atoms, these have drawn apart: Hf–S from 2.55 to 3.08 Å. The sheet bends by 0.4 Å across the cell. The Fe and the O are 3.48 Å apart.", "largest_moments_μB": ["Fe 3.44", "S 0.24", "S 0.07"], "Bader_charges_e": ["Fe +1.23", "O -1.24"], "one_electron_levels_in_the_gap_eV": {"HSE06": ["0.52: up, empty, 77% on S, 16% on Fe, 6% on Hf", "1.63: down, empty, 54% on Fe, 32% on S, 13% on Hf", "1.68: down, empty, 58% on Fe, 31% on S, 12% on Hf", "1.78: down, empty, 59% on Fe, 31% on S, 10% on Hf", "1.84: down, empty, 52% on Fe, 34% on S, 13% on Hf", "2.17: down, empty, 45% on Fe, 42% on S, 13% on Hf"], "r²SCAN+rVV10 with spin–orbit coupling": ["0.24: empty", "0.68: empty", "0.75: empty", "0.79: empty", "1.12: empty", "1.38: empty"]}, "charge_correction_eV": 1.89, "nearest_atoms": ["Fe -0.19 -1.49 -0.49", "O 0.19 1.49 1.26", "S 1.70 -1.59 0.89", "S 1.81 -0.31 -0.79", "Hf -1.43 2.09 0.38", "Hf 1.86 2.17 0.52", "S -1.54 0.03 -1.36", "S -1.51 -2.19 1.14", "S 0.15 -3.28 -1.81", "S 0.29 3.11 -1.24", "Hf -1.68 -4.38 -0.34", "S -1.60 4.28 1.59", "Hf -3.52 -1.08 -0.08", "S 2.03 4.33 1.68", "Hf 2.04 -4.37 -0.39", "S -3.41 0.91 1.50", "S 3.89 0.91 1.55", "S -3.49 -3.15 -1.60"], "next_states_found": [{"higher_by_eV": {"HSE06": 0.03}, "net_spin_μB": 4, "structure": "One Fe lies 0.51 Å along the normal and 0.22 Å sideways from a site of Hf, with 5 S at 2.27 (×2) and 2.33 (×3) Å and 2 Hf at 3.62 Å. One O lies 0.48 Å inwards and 0.37 Å sideways from a site of S, with 2 Hf at 1.95 Å. The two sites are 2.55 Å apart. Of the host's atoms, these have drawn together: Hf–Hf from 3.65 to 3.29 Å and S–S from 3.65 to 2.01 Å. Of the host's atoms, these have drawn apart: Hf–S from 2.55 to 3.50 Å (×2). The sheet bends by 0.2 Å across the cell. The Fe and the O are 3.11 Å apart."}]}, {"charge": 1, "method": "HSE06", "net_spin_μB": 5, "structure": "One Fe lies 0.46 Å along the normal and 0.63 Å sideways from a site of Hf, with 5 S at 2.26 (×2), 2.30 and 2.44 (×2) Å and 3 Hf at 3.20, 3.26 and 3.65 Å. One O lies 0.38 Å inwards and 0.42 Å sideways from a site of S, with 2 Hf at 1.94 Å. The two sites are 2.55 Å apart. Of the host's atoms, these have drawn together: S–S from 3.56 to 2.15 Å. The sheet bends by 0.2 Å across the cell. The Fe and the O are 3.38 Å apart.", "largest_moments_μB": ["Fe 3.83", "S 0.22", "S 0.22", "S 0.22", "S 0.10", "S 0.10"], "Bader_charges_e": ["Fe +1.32", "O -1.24"], "one_electron_levels_in_the_gap_eV": {"HSE06": ["1.85: down, empty, 50% on Fe, 30% on S, 20% on Hf", "1.97: down, empty, 50% on Fe, 30% on S, 20% on Hf", "2.10 (×2): down, empty, 49% on Fe, 33% on S, 18% on Hf"], "r²SCAN+rVV10 with spin–orbit coupling": ["0.93: empty", "1.05: empty", "1.11: empty", "1.35: empty"]}, "charge_correction_eV": 0.48, "nearest_atoms": ["Fe -0.22 -1.46 -0.54", "O 0.22 1.46 1.11", "S 1.80 -1.62 0.82", "Hf 1.90 2.13 0.40", "Hf -1.40 2.05 0.21", "S 1.91 -0.33 -0.91", "S -1.60 0.06 -1.49", "S 0.14 -3.32 -1.79", "S -1.52 -2.18 1.22", "S 0.34 3.13 -1.35", "Hf -1.65 -4.31 -0.20", "Hf -3.42 -1.06 -0.06", "S -1.56 4.24 1.50", "S 2.06 4.29 1.59", "S -3.36 0.97 1.45", "Hf 2.06 -4.30 -0.37", "S 3.94 0.97 1.52", "S -3.45 -3.17 -1.55"], "next_states_found": [{"higher_by_eV": {"HSE06": 0.44}, "net_spin_μB": 3, "structure": "One Fe lies 0.35 Å along the normal and 0.59 Å sideways from a site of Hf, with 5 S at 2.24 (×2), 2.33, 2.36 and 2.39 Å and 3 Hf at 3.14, 3.30 and 3.66 Å. One O lies 0.34 Å inwards and 0.44 Å sideways from a site of S, with 2 Hf at 1.95 Å. The two sites are 2.54 Å apart. Of the host's atoms, these have drawn together: S–S from 3.56 to 2.12 Å. The sheet bends by 0.3 Å across the cell. The Fe and the O are 3.35 Å apart."}]}, {"charge": 0, "method": "HSE06", "net_spin_μB": 4, "structure": "One Fe lies 0.24 Å along the normal and 0.28 Å sideways from a site of Hf, with 5 S at 2.34 Å and 4 Hf at 3.45 (×2) and 3.60 (×2) Å. One O lies 0.42 Å inwards and 0.42 Å sideways from a site of S, with 2 Hf at 1.95 Å. The two sites are 2.54 Å apart. Of the host's atoms, these have drawn together: Hf–Hf from 3.65 to 3.28 Å. The Fe and the O are 3.09 Å apart.", "largest_moments_μB": ["Fe 3.58", "S 0.25"], "Bader_charges_e": ["Fe +1.32", "O -1.25"], "one_electron_levels_in_the_gap_eV": {"HSE06": ["0.96: up, empty, 74% on S, 17% on Fe, 8% on Hf", "1.89 (×2): down, empty, 57% on Fe, 25% on S, 17% on Hf", "1.98: down, empty, 57% on Fe, 25% on S, 18% on Hf"], "r²SCAN+rVV10 with spin–orbit coupling": ["0.65: empty", "0.83: empty", "0.87: empty", "0.92: empty", "1.43: empty"]}, "nearest_atoms": ["Fe 0.00 -1.40 -0.27", "O 0.00 1.40 1.04", "Hf -1.64 2.03 0.20", "Hf 1.64 2.03 0.21", "S 1.61 -2.14 1.25", "S -1.61 -2.14 1.25", "S 0.00 -3.31 -1.62", "S 1.64 -0.12 -1.33", "S -1.64 -0.11 -1.34", "S 0.00 3.15 -1.42", "S -1.81 4.20 1.49", "S 1.81 4.20 1.49", "Hf -1.82 -4.33 -0.14", "Hf 1.82 -4.34 -0.14", "Hf -3.58 -1.11 -0.02", "Hf 3.59 -1.11 -0.02", "S -3.60 0.94 1.47", "S 3.60 0.94 1.47"], "next_states_found": [{"higher_by_eV": {"HSE06": 0.27}, "net_spin_μB": 4, "structure": "One Fe lies 0.43 Å along the normal and 0.68 Å sideways from a site of Hf, with 5 S at 2.31, 2.38 (×2) and 2.50 (×2) Å and 3 Hf at 3.02, 3.17 and 3.65 Å. One O lies 0.41 Å inwards and 0.40 Å sideways from a site of S, with 2 Hf at 1.94 Å. The two sites are 2.54 Å apart. Of the host's atoms, these have drawn together: S–S from 3.56 to 2.15 Å. The sheet bends by 0.2 Å across the cell. The Fe and the O are 3.34 Å apart."}, {"higher_by_eV": {"HSE06": 0.39}, "net_spin_μB": 6, "structure": "One Fe lies 0.27 Å along the normal and 0.25 Å sideways from a site of Hf, with 5 S at 2.32, 2.44 (×2) and 2.48 (×2) Å and 4 Hf at 3.44 (×2) and 3.56 (×2) Å. One O lies 0.51 Å inwards and 0.38 Å sideways from a site of S, with 2 Hf at 1.95 Å. The two sites are 2.55 Å apart. Of the host's atoms, these have drawn together: Hf–Hf from 3.65 to 3.29 Å. The Fe and the O are 2.99 Å apart."}]}, {"charge": -1, "method": "HSE06", "net_spin_μB": 5, "structure": "One Fe lies 0.28 Å along the normal and 0.26 Å sideways from a site of Hf, with 5 S at 2.32, 2.44 (×2) and 2.47 (×2) Å and 4 Hf at 3.44 (×2) and 3.57 (×2) Å. One O lies 0.51 Å inwards and 0.39 Å sideways from a site of S, with 2 Hf at 1.95 Å. The two sites are 2.55 Å apart. Of the host's atoms, these have drawn together: Hf–Hf from 3.65 to 3.29 Å. The Fe and the O are 3.02 Å apart.", "largest_moments_μB": ["Fe 3.97", "S 0.21", "S 0.15", "S 0.15", "S 0.14", "S 0.14"], "Bader_charges_e": ["Fe +1.41", "O -1.26"], "one_electron_levels_in_the_gap_eV": {"HSE06": ["2.13 (×2): down, empty, 40% on Fe, 31% on Hf, 30% on S"], "r²SCAN+rVV10 with spin–orbit coupling": ["0.18: filled", "1.18 (×2): empty", "1.26: empty"]}, "charge_correction_eV": 0.47, "nearest_atoms": ["Fe 0.00 -1.38 -0.32", "O 0.00 1.38 0.90", "Hf 1.65 1.99 0.06", "Hf -1.65 1.99 0.06", "S 0.00 -3.34 -1.56", "S 1.69 -2.15 1.31", "S -1.69 -2.15 1.32", "S -1.74 -0.08 -1.43", "S 1.74 -0.08 -1.44", "S 0.00 3.18 -1.52", "S -1.81 4.17 1.42", "S 1.81 4.17 1.42", "Hf 1.82 -4.27 -0.02", "Hf -1.82 -4.27 -0.02", "Hf -3.54 -1.10 -0.03", "Hf 3.55 -1.10 -0.03", "S 3.59 0.98 1.42", "S -3.59 0.98 1.42", "Hf 0.00 5.21 -0.04"], "next_states_found": [{"higher_by_eV": {"HSE06": 0.28}, "net_spin_μB": 3, "structure": "One Fe lies 0.14 Å along the normal and 0.19 Å sideways from a site of Hf, with 5 S at 2.36 (×3), 2.38 and 2.52 Å and 4 Hf at 3.43, 3.47 and 3.54 (×2) Å. One O lies 0.45 Å inwards and 0.41 Å sideways from a site of S, with 2 Hf at 1.95 Å. The two sites are 2.54 Å apart. Of the host's atoms, these have drawn together: Hf–Hf from 3.65 to 3.29 Å. The Fe and the O are 2.95 Å apart."}]}, {"charge": -2, "method": "HSE06", "net_spin_μB": 4, "structure": "One Fe lies 0.20 Å along the normal and 0.21 Å sideways from a site of Hf, with 5 S at 2.47, 2.49, 2.53 and 2.55 (×2) Å and 5 Hf at 3.37, 3.42, 3.51, 3.54 and 3.68 Å. One O lies 0.55 Å inwards and 0.37 Å sideways from a site of S, with 2 Hf at 1.95 Å. The two sites are 2.54 Å apart. The Fe and the O are 2.89 Å apart.", "largest_moments_μB": ["Fe 3.60", "S 0.07", "S 0.06", "S 0.05", "S 0.05"], "Bader_charges_e": ["Fe +1.18", "O -1.26"], "one_electron_levels_in_the_gap_eV": {"HSE06": ["0.33: up, filled, 76% on S, 16% on Fe, 8% on Hf", "0.29: down, filled, 63% on Fe, 31% on S, 7% on Hf"], "r²SCAN+rVV10 with spin–orbit coupling": ["0.54: filled", "1.01: filled"]}, "charge_correction_eV": 1.9, "nearest_atoms": ["Fe 0.01 -1.34 -0.26", "O -0.01 1.34 0.83", "Hf 1.64 1.95 0.00", "Hf -1.66 1.94 -0.03", "S -1.76 -2.19 1.33", "S -0.01 -3.41 -1.60", "S 1.79 -0.08 -1.48", "S 1.78 -2.21 1.38", "S -1.81 -0.07 -1.52", "S 0.00 3.17 -1.57", "S -1.81 4.13 1.38", "Hf 1.76 -4.21 -0.07", "S 1.79 4.14 1.39", "Hf -1.79 -4.24 -0.08", "Hf -3.51 -1.12 -0.08", "Hf 3.51 -1.12 -0.03", "S 3.57 0.98 1.41", "S -3.59 0.97 1.38", "Hf -0.01 5.18 -0.05"]}], "lowest_neutral_shapes_of_the_search": [{"method": "r²SCAN+rVV10, roughly, in the small cell", "above_the_lowest_eV": 0.0, "net_spin_μB": 4, "structure": "One Fe lies 0.23 Å along the normal and 0.28 Å sideways from a site of Hf, with 5 S at 2.31 and 2.33 (×4) Å and 4 Hf at 3.43 (×2) and 3.60 (×2) Å. One O lies 0.44 Å inwards and 0.41 Å sideways from a site of S, with 2 Hf at 1.95 Å. The two sites are 2.55 Å apart. The Fe and the O are 3.06 Å apart."}, {"method": "r²SCAN+rVV10, roughly, in the small cell", "above_the_lowest_eV": 0.42, "net_spin_μB": 2, "structure": "One Fe lies 0.13 Å along the normal and 0.06 Å sideways from a site of Hf, with 5 S at 2.27, 2.33 (×2) and 2.36 (×2) Å and 6 Hf at 3.54 (×2) and 3.60 (×4) Å. One O lies 0.61 Å inwards and 0.16 Å sideways from a site of S, with 2 Hf at 1.98 Å. The two sites are 2.55 Å apart. The Fe and the O are 2.51 Å apart."}, {"method": "r²SCAN+rVV10, roughly, in the small cell", "above_the_lowest_eV": 1.01, "net_spin_μB": 4, "structure": "One Fe lies 0.36 Å along the normal and 0.69 Å sideways from a site of Hf, with 5 S at 2.29, 2.32, 2.34, 2.43 and 2.46 Å and 3 Hf at 2.96, 3.17 and 3.60 Å. One O lies 0.41 Å inwards and 0.41 Å sideways from a site of S, with 2 Hf at 1.96 Å. The two sites are 2.54 Å apart. Of the host's atoms, these have drawn together: S–S from 3.56 to 2.19 Å. The sheet bends by 0.2 Å across the cell. The Fe and the O are 3.33 Å apart."}], "run_times": ["r²SCAN+rVV10 single point in our DFT code (36 atoms): 14 s on 4 vCPUs (AMD EPYC).", "r²SCAN+rVV10 rough relaxations of the search, up to eight in turn, in our DFT code, 19 runs (36 atoms): 109 to 3,373 s each on 4 vCPUs (AMD EPYC 9755, AMD EPYC 9845).", "relaxations with a learned potential, and not DFT (36 atoms): 9 s on one shared H100.", "r²SCAN+rVV10 single point in our DFT code, 7 runs (108 atoms): 45 to 480 s each on 16 vCPUs (AMD EPYC, AMD EPYC 9755, Intel Xeon 6975P-C).", "r²SCAN+rVV10 relaxation in our DFT code, 9 runs (108 atoms): 368 to 900 s each on 16 vCPUs (AMD EPYC 9755).", "HSE06 single point in our DFT code (108 atoms): 14 s on one H200.", "HSE06 relaxation in our DFT code, 25 runs (108 atoms): 22 to 79 s each on one H100.", "HSE06 search for a lower electronic state in our DFT code, 6 runs (108 atoms): 60 to 161 s each on one H100.", "r²SCAN+rVV10 search for a lower electronic state in our DFT code, 5 runs (108 atoms): 608 to 1,873 s each on 16 vCPUs (AMD EPYC 9755).", "screened hybrid single point in our DFT code (108 atoms): 819 s on 16 vCPUs (AMD EPYC).", "screened hybrid single point with a search for a lower electronic state in our DFT code, 5 runs (108 atoms): 146 to 420 s each on one H100.", "rev-vdW-DF2 single point in our DFT code (108 atoms): 36 s on 16 vCPUs (AMD EPYC).", "rev-vdW-DF2 relaxation with a search for a lower electronic state in our DFT code, 5 runs (108 atoms): 420 to 1,012 s each on 16 vCPUs (AMD EPYC 9755).", "r²SCAN+rVV10 spin–orbit single point in our DFT code (108 atoms): 107 s on 32 vCPUs (AMD EPYC).", "r²SCAN+rVV10 spin–orbit single point with a search for a lower electronic state in our DFT code, 5 runs (108 atoms): 45 to 122 s each on one H100."]}